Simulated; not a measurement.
{"material": "amorphous SiO₂/largely crystalline HfO₂ with an oxide layer of 75% Sm and 25% P", "family": "dipole layers between amorphous silica and largely crystalline hafnia", "design": {"dopant": "Sm", "codopant": "P", "share": 25}, "added_cations_1e14_per_cm2": {"P": 1.81, "Sm": 5.44}, "method": "Learned potentials made this structure. NEP89 quenched the two films, and PET-MAD relaxed them, and then, with every mass set to 25 u, melted the middle of the stack at 5000 K, held it at 3200 K for 4.5 ps, cooled it to 1400 K in 9 ps and then to 100 K, and relaxed it. r²SCAN in our DFT code at 500 eV (PAW, Γ point, dipole correction) then relaxed it for up to 12 steps, towards 0.12 eV/Å. Atoms tagged 0 stayed where the potentials put them, and those tagged 2 moved as one body. The undoped stacks' and crystalline oxides' values were calculated beforehand in our DFT code, with the same PAW files. A threshold shift is the vacuum step of a blank, which is the same stack with a layer of HfO₂, less this stack's. The learned potential is poor for open 4f shells, so it melted Y in place of Sm, and only the DFT relaxation tells the two apart. There Sm is trivalent, with its 4f electrons held in the core, so their levels are left out of the gap. In trials with P alone, no chain of bonds joined the silica to the hafnia in 3 of 16 cells. The shift of such a cell is that of two separate faces with the oxide between them, and not of a bonded gate stack.", "check_against_measurements": "This method missed its check: for six elements, differences between mean shifts were 0.32 V off, where 0.25 was allowed and predicting no change gives 0.44. That supports a large change's direction, and not its size. The other quantities are unchecked. No measured shift was compared for P. No measured shift was compared for Sm.", "limits": "There is no silicon channel, gate metal or fixed charge, and the layer was put at the interface by hand. The potentials have no explicit long-range electrostatics. PET-MAD's energies favour large dipoles more than r²SCAN's do, so it probably exaggerates differences between layers. The slab's free faces can set its gap. The melt's height is fixed by an assumed volume for each oxide, which the added thickness mostly repeats.", "note": "This is one small glass. Its step scatters from glass to glass by 0.6 to 1.2 V, depending on the layer, so only the mean of many is a prediction. A state's shares are as our DFT code divides it among the atoms, and another division would give other shares.", "caution": "Some of these results are doubtful; see the notes after them.", "zero_of_the_shifts": "The blank only adds HfO₂ to HfO₂, which should shift nothing, yet its vacuum step lies 0.26 ± 0.05 V from that of the stack with no layer, for an unknown cause. So the zero of these shifts is unsure by about that much, and those from the blank were mostly more negative than the measured ones.", "threshold_shift_of_all_cells_V": {"mean": -0.531, "standard_error": 0.08, "cells": 126, "mean_from_the_stack_with_no_layer": -0.278}, "r2SCAN": {"vacuum_step_hafnia_less_silica_eV": -0.276, "slab_gap_eV": 4.279, "highest_filled_state_shares": {"O": 0.95, "Si": 0.01, "Hf": 0.03, "P": 0.0, "Sm": 0.02}, "lowest_empty_state_shares": {"O": 0.68, "Si": 0.29, "Hf": 0.0, "P": 0.0, "Sm": 0.03}, "threshold_shift_V": -1.141, "largest_force_left_eV_per_angstrom": 0.998, "dopants": {"P": {"effective_coordination_number": 3.96, "oxygen_bond_angstrom": 1.533, "share_of_its_oxygens_on_Si": 0.25, "share_of_its_oxygens_on_Hf": 0.38}, "Sm": {"effective_coordination_number": 5.43, "oxygen_bond_angstrom": 2.323, "share_of_its_oxygens_on_Si": 0.54, "share_of_its_oxygens_on_Hf": 0.39}}, "Si_O_Si_bridges": 40, "oxygens_on_one_Si": 16, "O_O_bonds": 0}, "structure_from_the_learned_potentials": {"cell_angstrom": [10.5, 10.5, 30.0], "elements": "O O O O O O Si O O O O O Si Si O O Si O O Si O O Si Si O O O Si O Si Si O O O O O Si O O O Si O O Si Si Si O Si Si Si Si Si O O Si Si O O O O O Si O O Si O O O O O O O Hf O Hf Hf O Hf Hf Hf O Hf O O O O O O O Hf Hf O Hf Hf O O O O Hf O O O Hf O O O O Hf O O O O O Hf O O O Hf Hf Hf O Hf O O O Hf Hf O O O O O O O O O O Hf Hf O O O Hf O P Sm O O O O O O O Sm Sm O O O Sm P Sm O Sm O O O", "tags": "1101110100001111010000111111010101100110101000101111100111111001100000012111212122221221212121112122112121121112211121111222212211221222212111221111111111111111111111", "positions_angstrom": [[7.792, 6.161, 13.253], [1.241, 6.463, 11.883], [5.738, 10.232, 6.486], [1.625, 4.103, 20.606], [8.739, 6.314, 16.615], [6.76, 1.531, 12.033], [6.43, 6.566, 7.714], [10.452, 6.652, 18.919], [1.25, 0.537, 7.599], [0.655, 1.933, 5.479], [3.642, 8.702, 6.924], [6.142, 5.999, 9.236], [3.822, 3.55, 17.086], [5.091, 6.769, 10.296], [10.079, 1.278, 9.249], [2.73, 8.615, 12.413], [0.728, 7.141, 8.115], [2.261, 1.97, 9.6], [9.621, 7.134, 5.568], [8.644, 1.46, 8.453], [10.139, 5.967, 7.872], [3.02, 0.403, 5.806], [1.468, 6.564, 14.991], [0.364, 1.783, 12.896], [6.282, 7.391, 11.239], [9.321, 4.101, 14.245], [9.062, 6.99, 11.122], [9.962, 0.312, 15.525], [0.461, 9.756, 5.373], [2.719, 6.999, 12.326], [0.999, 1.764, 8.636], [2.776, 6.391, 13.865], [2.16, 6.698, 7.463], [0.845, 7.341, 9.666], [7.815, 3.871, 12.04], [4.944, 6.432, 7.0], [1.363, 0.512, 5.982], [7.926, 2.292, 9.748], [0.099, 1.451, 14.511], [7.773, 0.113, 8.227], [3.359, 0.766, 9.763], [8.379, 9.39, 6.057], [4.468, 3.034, 12.787], [7.14, 9.61, 7.114], [4.124, 10.233, 6.863], [3.674, 7.267, 7.635], [9.421, 1.764, 12.073], [10.28, 2.947, 6.463], [0.133, 7.386, 11.099], [7.716, 7.291, 12.04], [1.712, 9.691, 11.699], [8.044, 2.402, 11.392], [8.808, 10.002, 14.822], [0.056, 8.493, 7.52], [9.87, 8.713, 6.067], [5.061, 1.666, 12.243], [1.364, 0.562, 12.455], [0.288, 8.934, 11.557], [6.725, 4.244, 14.622], [7.858, 8.631, 12.881], [1.227, 3.115, 12.912], [9.252, 5.818, 6.516], [8.962, 2.128, 7.001], [3.976, 6.337, 11.487], [7.936, 4.518, 13.58], [9.746, 4.379, 5.872], [3.961, 7.389, 9.23], [6.796, 8.162, 7.777], [7.65, 5.815, 6.922], [4.055, 0.388, 8.357], [0.745, 3.134, 7.779], [2.486, 10.015, 10.311], [5.198, 6.674, 23.097], [8.511, 3.645, 16.937], [5.194, 0.652, 19.095], [8.743, 5.307, 18.279], [5.197, 2.79, 24.57], [7.195, 8.125, 20.474], [3.448, 4.086, 24.2], [1.851, 0.289, 19.515], [1.698, 2.79, 24.572], [6.949, 9.337, 24.198], [10.448, 0.307, 22.811], [6.948, 2.836, 22.616], [9.027, 9.17, 19.968], [5.2, 8.042, 24.568], [5.198, 10.482, 24.622], [6.534, 9.86, 19.789], [3.446, 2.835, 22.615], [1.588, 5.44, 19.134], [3.448, 9.336, 24.198], [8.743, 6.89, 21.111], [6.946, 4.086, 24.2], [10.34, 2.864, 20.413], [5.245, 7.193, 20.772], [3.353, 6.594, 18.958], [3.448, 0.308, 22.808], [8.64, 1.722, 20.932], [8.696, 6.672, 23.098], [10.451, 8.087, 22.611], [3.822, 9.737, 19.751], [7.235, 6.708, 19.077], [10.448, 9.334, 24.199], [1.761, 1.633, 21.059], [3.449, 5.559, 22.811], [0.126, 4.158, 18.357], [5.181, 1.778, 20.903], [1.698, 6.672, 23.095], [0.11, 1.274, 19.178], [3.103, 2.91, 15.736], [6.778, 4.394, 18.441], [8.698, 8.041, 24.569], [8.698, 10.483, 24.627], [6.95, 3.165, 20.33], [9.644, 1.168, 16.807], [1.494, 9.187, 20.605], [10.449, 2.834, 22.618], [6.654, 3.34, 16.402], [10.405, 7.885, 20.513], [3.434, 3.059, 20.477], [5.511, 7.633, 17.388], [5.199, 1.423, 23.097], [3.449, 8.085, 22.613], [1.698, 5.232, 24.623], [5.198, 5.232, 24.624], [5.397, 5.912, 18.691], [1.698, 1.422, 23.099], [8.699, 2.792, 24.572], [6.557, 1.571, 15.38], [3.314, 1.6, 19.055], [8.694, 5.232, 24.626], [6.946, 5.558, 22.81], [1.696, 6.707, 20.941], [6.952, 8.087, 22.612], [1.698, 8.041, 24.567], [6.95, 0.31, 22.81], [1.699, 10.482, 24.625], [3.344, 7.982, 20.474], [10.447, 4.086, 24.202], [0.434, 9.502, 15.826], [5.034, 4.327, 20.232], [4.859, 4.784, 16.812], [8.7, 1.424, 23.101], [10.446, 5.558, 22.812], [6.188, 8.888, 16.838], [8.689, 7.701, 15.041], [8.733, 4.151, 20.204], [2.854, 9.928, 15.569], [2.021, 7.622, 16.174], [7.622, 9.146, 17.313], [4.911, 2.328, 17.323], [1.457, 5.058, 15.542], [1.825, 9.497, 17.842], [10.378, 3.423, 16.003], [7.012, 10.448, 13.784], [5.281, 10.126, 17.236], [2.916, 3.993, 18.338], [6.924, 1.827, 18.84], [8.558, 0.373, 18.735], [1.85, 9.16, 16.371], [4.433, 0.937, 15.538], [4.852, 0.503, 13.362], [2.878, 4.03, 13.822], [4.491, 1.235, 10.788], [6.216, 8.883, 15.287], [0.162, 7.183, 14.364]]}, "structure_after_r2SCAN": {"cell_angstrom": [10.5, 10.5, 30.0], "elements": "O O O O O O Si O O O O O Si Si O O Si O O Si O O Si Si O O O Si O Si Si O O O O O Si O O O Si O O Si Si Si O Si Si Si Si Si O O Si Si O O O O O Si O O Si O O O O O O O Hf O Hf Hf O Hf Hf Hf O Hf O O O O O O O Hf Hf O Hf Hf O O O O Hf O O O Hf O O O O Hf O O O O O Hf O O O Hf Hf Hf O Hf O O O Hf Hf O O O O O O O O O O Hf Hf O O O Hf O P Sm O O O O O O O Sm Sm O O O Sm P Sm O Sm O O O", "tags": "1101110100001111010000111111010101100110101000101111100111111001100000012111212122221221212121112122112121121112211121111222212211221222212111221111111111111111111111", "positions_angstrom": [[7.708, 6.093, 13.205], [1.289, 6.425, 11.839], [5.738, 10.232, 6.486], [1.818, 3.99, 20.566], [9.077, 5.86, 16.512], [6.854, 1.457, 11.839], [6.43, 6.566, 7.714], [10.613, 6.516, 18.856], [1.25, 0.537, 7.599], [0.655, 1.933, 5.479], [3.642, 8.702, 6.924], [6.142, 5.999, 9.236], [3.952, 3.487, 16.984], [5.101, 6.777, 10.294], [10.079, 1.258, 9.236], [2.715, 8.644, 12.319], [0.728, 7.141, 8.115], [2.269, 1.956, 9.594], [9.621, 7.134, 5.568], [8.644, 1.46, 8.453], [10.139, 5.967, 7.872], [3.02, 0.403, 5.806], [1.49, 6.529, 14.943], [0.388, 1.837, 12.719], [6.304, 7.403, 11.212], [9.335, 4.048, 14.092], [9.086, 6.853, 11.088], [10.328, 0.198, 15.338], [0.461, 9.756, 5.373], [2.735, 7.031, 12.301], [0.999, 1.764, 8.636], [2.816, 6.466, 13.837], [2.16, 6.698, 7.463], [0.852, 7.346, 9.66], [7.75, 3.866, 11.958], [4.944, 6.432, 7.0], [1.363, 0.512, 5.982], [7.932, 2.391, 9.63], [-0.039, 1.462, 14.262], [7.773, 0.113, 8.227], [3.317, 0.702, 9.748], [8.379, 9.39, 6.057], [4.643, 2.93, 12.661], [7.14, 9.61, 7.114], [4.124, 10.233, 6.863], [3.674, 7.267, 7.635], [9.451, 1.821, 11.89], [10.28, 2.947, 6.463], [0.134, 7.326, 11.097], [7.744, 7.226, 12.0], [1.652, 9.669, 11.604], [8.052, 2.444, 11.269], [9.179, 9.716, 14.879], [0.056, 8.493, 7.52], [9.87, 8.713, 6.067], [5.187, 1.528, 12.154], [1.346, 0.583, 12.285], [0.24, 8.882, 11.55], [6.772, 4.13, 14.605], [8.016, 8.56, 12.801], [1.306, 3.13, 12.79], [9.252, 5.818, 6.516], [8.962, 2.128, 7.001], [4.0, 6.333, 11.488], [7.917, 4.458, 13.511], [9.746, 4.379, 5.872], [3.961, 7.389, 9.23], [6.796, 8.162, 7.777], [7.65, 5.815, 6.922], [4.055, 0.388, 8.357], [0.745, 3.134, 7.779], [2.377, 9.962, 10.181], [5.37, 6.547, 23.015], [8.66, 3.301, 17.053], [5.368, 0.503, 19.094], [8.916, 5.143, 18.312], [5.369, 2.663, 24.488], [7.376, 7.988, 20.395], [3.62, 3.959, 24.118], [2.017, 0.185, 19.386], [1.87, 2.663, 24.49], [7.121, 9.21, 24.116], [10.62, 0.18, 22.73], [7.12, 2.709, 22.534], [9.19, 9.019, 19.838], [5.372, 7.915, 24.486], [5.37, 10.355, 24.54], [6.699, 9.724, 19.763], [3.618, 2.708, 22.533], [1.754, 5.317, 19.084], [3.62, 9.209, 24.116], [8.913, 6.75, 21.023], [7.118, 3.959, 24.118], [10.513, 2.757, 20.338], [5.415, 7.068, 20.666], [3.507, 6.48, 18.874], [3.62, 0.181, 22.726], [8.805, 1.606, 20.853], [8.868, 6.545, 23.016], [10.623, 7.959, 22.53], [3.962, 9.59, 19.609], [7.406, 6.604, 18.96], [10.62, 9.207, 24.117], [1.947, 1.491, 20.965], [3.621, 5.432, 22.729], [0.27, 4.001, 18.414], [5.347, 1.646, 20.858], [1.87, 6.545, 23.014], [0.282, 1.176, 19.114], [3.228, 2.834, 15.634], [6.92, 4.3, 18.373], [8.87, 7.914, 24.487], [8.87, 10.356, 24.545], [7.102, 3.025, 20.306], [10.082, 0.972, 16.681], [1.653, 9.057, 20.441], [10.621, 2.707, 22.536], [6.82, 3.25, 16.429], [10.564, 7.764, 20.433], [3.59, 2.934, 20.413], [5.661, 7.538, 17.269], [5.371, 1.296, 23.015], [3.621, 7.958, 22.531], [1.87, 5.105, 24.541], [5.37, 5.105, 24.543], [5.547, 5.814, 18.62], [1.87, 1.295, 23.018], [8.871, 2.664, 24.491], [6.824, 1.462, 15.402], [3.507, 1.49, 18.969], [8.866, 5.105, 24.544], [7.118, 5.431, 22.728], [1.861, 6.587, 20.862], [7.124, 7.96, 22.53], [1.87, 7.913, 24.485], [7.122, 0.183, 22.728], [1.871, 10.354, 24.543], [3.501, 7.856, 20.389], [10.619, 3.959, 24.12], [1.224, 9.821, 15.24], [5.186, 4.195, 20.15], [4.974, 4.74, 16.756], [8.872, 1.296, 23.019], [10.618, 5.431, 22.73], [6.376, 8.778, 16.758], [8.664, 7.481, 15.086], [8.862, 4.026, 20.192], [3.56, 9.342, 15.652], [1.918, 7.564, 16.164], [7.843, 8.879, 17.213], [5.062, 2.291, 17.215], [1.596, 5.029, 15.496], [1.951, 9.586, 17.598], [10.48, 3.388, 15.903], [7.409, 10.48, 13.713], [5.624, 10.079, 17.23], [3.028, 3.872, 18.239], [7.034, 1.733, 18.784], [8.746, 0.278, 18.541], [2.199, 9.088, 16.209], [4.628, 0.805, 15.459], [5.111, 0.379, 13.284], [3.055, 4.044, 13.705], [4.465, 1.043, 10.788], [6.41, 8.86, 15.207], [0.196, 7.126, 14.278]]}, "notes_on_the_results": {"known_limit": "Where our DFT code holds a lanthanide's 4f shell in the core, it uses pslibrary's PAW files with an added f projector. That projector was set by agreement with VASP, so a repeat in VASP isn't wholly independent. "}, "run_times": ["melt and quench of 2 cells with the learned potential PET-MAD, 64 runs (166 atoms): 2,978 to 6,451 s each on 4 vCPUs (AMD EPYC, Intel Xeon).", "r²SCAN relaxation in our DFT code, 128 runs (166 atoms): 169 to 1,270 s each on 16 vCPUs (AMD EPYC, Intel Xeon).", "HSE06 single point in our DFT code, 3 runs (166 atoms): 434 to 578 s each on 16 vCPUs (AMD EPYC)."]}